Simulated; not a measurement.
{"series": "surface segregation, as the strain changes (dopant: Bi; crystal: Ge; face: (001)-2×1; cover: none; in a cell of four dimers)", "what_changes": "the strain", "about": "These values are gathered from the members' own records, and the series may have further members that aren't given here. A pair of members is compared in the methods that have both. The methods disagree on it if two put it in opposite orders, each by more than any stated margin, and it's otherwise too close to tell if one is within that margin. Signs are counted likewise. A percentage is null where the mean size is within the margin. Agreement between methods doesn't show that they're right.", "quantities": [{"quantity": "the segregation energy from a deep layer to the lowest site in the outermost layer of the atoms that it replaces, with any cover left in place, in eV", "methods_and_checks": ["Plane-wave PAW DFT on slabs in the DFT code, with no zero-point terms. The structures were relaxed with r²SCAN+rVV10, and any other method is a single point on those. This sort of step missed our check against measurements. Against 6 measured segregation enthalpies on Si(001) and Ge(001), r²SCAN+rVV10 was off by 0.29 eV on average (53% of their mean size), and too low in 4. On the same structures the error was 0.30 eV (53%) in HSE06-D3(BJ), 0.26 eV (47%) in rev-vdW-DF2, 0.28 eV (51%) in RPBE. Of 9 differences over 0.3 eV between those cases, r²SCAN+rVV10 had the right sign in 8, and was off by 0.39 eV (72%) on average. The references are all one laboratory's, from growth that may not have reached equilibrium, and no compound was checked. RPBE has no dispersion term, so can put a state that dispersion binds, as it does a large adsorbed molecule, far too high. The methods' agreement is therefore also counted without it. "], "members": [{"member": "strained by −3.0% in its plane", "note": "Its own record lists a doubt.", "r²SCAN+rVV10": -2.31, "HSE06-D3(BJ)": -2.09, "rev-vdW-DF2": -2.22, "RPBE": -2.36}, {"member": "none", "note": "Its own record lists a doubt.", "r²SCAN+rVV10": -1.67, "HSE06-D3(BJ)": -1.42, "rev-vdW-DF2": -1.67, "RPBE": -1.8}], "agreement": {"margin": 0.03, "all methods but RPBE": {"on_each_member's_sign": {"agree": 2, "disagree": 0}, "on_each_pair's_order": {"agree": 1, "disagree": 0}}, "all methods": {"on_each_member's_sign": {"agree": 2, "disagree": 0}, "on_each_pair's_order": {"agree": 1, "disagree": 0}}, "HSE06-D3(BJ) against r²SCAN+rVV10": {"on_each_member's_sign": {"agree": 2, "disagree": 0}, "on_each_pair's_order": {"agree": 1, "disagree": 0}, "mean_difference": 0.235, "mean_absolute_difference_as_percent_of_the_mean_size": 11.8, "mean_absolute_difference_in_changes_between_members_as_percent_of_their_mean_size": 4.7}, "rev-vdW-DF2 against r²SCAN+rVV10": {"on_each_member's_sign": {"agree": 2, "disagree": 0}, "on_each_pair's_order": {"agree": 1, "disagree": 0}, "mean_difference": 0.045, "mean_absolute_difference_as_percent_of_the_mean_size": 2.3, "mean_absolute_difference_in_changes_between_members_as_percent_of_their_mean_size": 14.1}, "RPBE against r²SCAN+rVV10": {"on_each_member's_sign": {"agree": 2, "disagree": 0}, "on_each_pair's_order": {"agree": 1, "disagree": 0}, "mean_difference": -0.09, "mean_absolute_difference_as_percent_of_the_mean_size": 4.5, "mean_absolute_difference_in_changes_between_members_as_percent_of_their_mean_size": 12.5}}}, {"quantity": "the segregation energy from a deep layer to the lowest site in the second outermost layer of the atoms that it replaces, with any cover left in place, in eV", "methods_and_checks": ["Plane-wave PAW DFT on slabs in the DFT code, with no zero-point terms. The structures were relaxed with r²SCAN+rVV10, and any other method is a single point on those. This sort of step missed our check against measurements. Against 6 measured segregation enthalpies on Si(001) and Ge(001), r²SCAN+rVV10 was off by 0.29 eV on average (53% of their mean size), and too low in 4. On the same structures the error was 0.30 eV (53%) in HSE06-D3(BJ), 0.26 eV (47%) in rev-vdW-DF2, 0.28 eV (51%) in RPBE. Of 9 differences over 0.3 eV between those cases, r²SCAN+rVV10 had the right sign in 8, and was off by 0.39 eV (72%) on average. The references are all one laboratory's, from growth that may not have reached equilibrium, and no compound was checked. RPBE has no dispersion term, so can put a state that dispersion binds, as it does a large adsorbed molecule, far too high. The methods' agreement is therefore also counted without it. "], "members": [{"member": "strained by −3.0% in its plane", "note": "Its own record lists a doubt.", "r²SCAN+rVV10": -1.03, "HSE06-D3(BJ)": -0.88, "rev-vdW-DF2": -1.15, "RPBE": -1.26}, {"member": "none", "note": "Its own record lists a doubt.", "r²SCAN+rVV10": -0.73, "HSE06-D3(BJ)": -0.69, "rev-vdW-DF2": -0.64, "RPBE": -0.63}], "agreement": {"margin": 0.03, "all methods but RPBE": {"on_each_member's_sign": {"agree": 2, "disagree": 0}, "on_each_pair's_order": {"agree": 1, "disagree": 0}}, "all methods": {"on_each_member's_sign": {"agree": 2, "disagree": 0}, "on_each_pair's_order": {"agree": 1, "disagree": 0}}, "HSE06-D3(BJ) against r²SCAN+rVV10": {"on_each_member's_sign": {"agree": 2, "disagree": 0}, "on_each_pair's_order": {"agree": 1, "disagree": 0}, "mean_difference": 0.095, "mean_absolute_difference_as_percent_of_the_mean_size": 10.8, "mean_absolute_difference_in_changes_between_members_as_percent_of_their_mean_size": 36.7}, "rev-vdW-DF2 against r²SCAN+rVV10": {"on_each_member's_sign": {"agree": 2, "disagree": 0}, "on_each_pair's_order": {"agree": 1, "disagree": 0}, "mean_difference": -0.015, "mean_absolute_difference_as_percent_of_the_mean_size": 11.9, "mean_absolute_difference_in_changes_between_members_as_percent_of_their_mean_size": 70.0}, "RPBE against r²SCAN+rVV10": {"on_each_member's_sign": {"agree": 2, "disagree": 0}, "on_each_pair's_order": {"agree": 1, "disagree": 0}, "mean_difference": -0.065, "mean_absolute_difference_as_percent_of_the_mean_size": 18.7, "mean_absolute_difference_in_changes_between_members_as_percent_of_their_mean_size": 110.0}}}]}